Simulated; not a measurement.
{"formula": "Li2PaNpO6", "space_group": "R-3", "property": "Mössbauer parameters", "of": {"nucleus": "237Np"}, "method": {"name": "r²SCAN", "program": "dft", "known_error": "In our tests its isomer shifts missed 6 measured ones by 6 mm/s on average, of a range of 92."}, "notes": ["The parameters are for atoms at rest. They are calculated with harder PAW data than usual. Velocities are for the γ ray of 59.54 keV. The coupling is eQVzz, for the ground level's tabulated quadrupole moment Q of +3886 mb (Stone, IAEA, INDC(NDS)-0833, 2021).", "The isomer shift is against NpAl₂, from the density at the nucleus by a straight line that is fitted to the measured shifts of 6 sites. So few sites, of which only one is in a metal, make the known error itself unsure. The one of Np(VI) was missed by 16 mm/s when it was left out of the fit. We haven't compared this nucleus's calculated couplings with measured ones.", "Spin–orbit coupling is left out, which can move the gradients at and beside Pa and Np. In our tests it moved some heavy elements' by next to nothing, and Bi's in Bi₂Se₃ by over half.", "The gradients are those of the magnetic state, whose order, uneven filling of the orbitals or slight distortion can give a site a gradient or an asymmetry that the structure's symmetry forbids.", "The remaining notes are on the crystal's structure and ground state.", "Few compounds of Pa have been made, so a missing competing phase is likelier than usual.", "A partly filled 5f shell has several states in r²SCAN, and a calculation can end in one that is up to 0.1 eV per atom above the lowest, with another gap and another ranking of the magnetic orders.", "The ground state's moments on neptunium are the spins alone, without the orbital moments that spin–orbit coupling brings. The real moments on neptunium, and their order, may be quite different, or they may vanish.", "r²SCAN puts the filled 5f levels of neptunium too high and the empty ones too low, so the real gap may be much wider than r²SCAN's, as it was by 1.5 to 2 eV in our tests of three dioxides.", "The ground state's two gaps alone don't show whether spin–orbit coupling has inverted the bands.", "With spin–orbit coupling a gap in r²SCAN is usually too narrow, unless the bands are inverted, so it needn't be nearer the real one than the gap without.", "r²SCAN can choose the wrong magnetic order, or give one to a crystal that really has none."], "caution": "The crystal's structure or ground state is in some doubt; see the notes after the results.", "values": {"sites": {"Np": {"isomer_shift_mm_per_s": -38, "quadrupole_coupling_mm_per_s": null}}}, "structure": {"cell": {"a": 5.399, "c": 15.35}, "sites": [["Li", "6c", 0, 0, 0.225], ["Pa", "3a", 0, 0, 0], ["Np", "3b", 0, 0, 0.5], ["O", "18f", 0.0032, 0.3555, 0.7534]], "relaxed_in": "r²SCAN", "starting_structure": "a calculated one from the Alexandria database"}, "ground_state": {"method": "r²SCAN", "program": "dft", "energy_above_hull_meV_per_atom": 68, "magnetic_order": "ferromagnetic", "kind_of_order_is_decided_in_this_method": false}, "notes_on_the_results": {"notes": ["At Np the calculation gives a quadrupole coupling eQVzz of +23.72 mm/s, from Vzz = +12.1 along c and η = 0, with Vzz in 10²¹ V/m².", "No quadrupole coupling is given as a value, since the f shell may be partly filled, and this calculation can't be relied on for which of its orbitals are filled.", "No hyperfine field is given, since at Np it usually comes mostly from the 5f electrons' orbital moment, which needs spin–orbit coupling.", "The remaining notes are on the crystal's structure and ground state.", "The magnetic order is undecided, since the lowest states are too close to rank with confidence.", "The gap depends on the order: in r²SCAN and on the same k-points, another state, with opposed spins and no net moment, has a gap that is 0.12 eV wider."]}, "run_times": {"this_property": ["r²SCAN single point with electric field gradients (10 atoms, 400 k-points, spin-polarised, 800 eV cutoff): 53 s on 16 vCPUs (Intel Xeon)."]}}